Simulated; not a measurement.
{"formula": "Mo2Se3S", "space_group": "P3m1", "property": "point defect", "of": {"defect": "Se vacancy", "site": ["Se", "1a", 0, 0, 0.6193]}, "method": {"name": "r²SCAN+rVV10 supercell at one k-point, searched from several starting structures in PBEsol, corrected for its size, and set against HSE06's band edges", "program": "VASP 6.6.1, with our DFT code for the band edges and the permittivity, our DFT code for the search for higher spins, and pydefect 0.10.1 for the correction", "known_error": "Seven anion vacancies' levels were 0.6 eV from measured ones on average; formation energies were 0.5 eV off for Schottky and Frenkel pairs, nearly all in halides, and a like calculation of neutral oxygen vacancies was 0.8 eV off."}, "caution": "Some of these results are doubtful; see the notes after them.", "values": {"host_band_gap_eV": 1.22, "stable_charges": [0, -1], "further_charges_may_be_stable": true, "transition_levels": [{"charges": "0/-1", "above_valence_band_eV": null, "below_conduction_band_eV": null}], "formation_energy_with_fermi_level_at_valence_band_top_eV": {"0": 1.78, "-1": 2.85, "-2": 4.34}, "formation_energy_with_fermi_level_in_mid_gap_eV": 1.78, "growth_for_these_energies": {"favours_the_defect": "most", "chemical_potentials_from_elements_at_0_K_eV": {"Se": -1.13}, "in_equilibrium_with": ["the phases into which the crystal would decompose, in its place", "elemental Mo", "solid Mo₃Se₄S₂ from our own calculations"]}, "opposite_growth": {"chemical_potentials_from_elements_at_0_K_eV": {"Se": 0.0}, "in_equilibrium_with": ["the phases into which the crystal would decompose, in its place", "elemental Se"], "adds_to_formation_energy_eV": 1.13}, "unpaired_electrons": {"0": 0, "-1": 1}}, "structure": {"cell": {"a": 3.271, "c": 12.923}, "sites": [["Mo", "1a", 0, 0, 0], ["Mo", "1b", "1/3", "2/3", 0.4902], ["Se", "1a", 0, 0, 0.361], ["Se", "1a", 0, 0, 0.6193], ["Se", "1b", "1/3", "2/3", 0.8699], ["S", "1b", "1/3", "2/3", 0.117]], "relaxed_in": "r²SCAN+rVV10", "starting_structure": "a calculated one from the Open Quantum Materials Database"}, "ground_state": {"method": "r²SCAN+rVV10", "program": "our DFT code", "energy_above_hull_meV_per_atom": 7, "magnetic_order": "none"}, "notes_on_the_results": {"notes": ["Charges from +2 to −2 were calculated, in a supercell of 54 atoms whose images lie 9.8 Å apart. There, at one mean-value k-point, away from Γ, VASP relaxed eleven defect structures with PBEsol, and then, with r²SCAN+rVV10, the best at each charge that the defect held. A relaxation stops, often at its first step in the second functional, once it is predicted to gain under 4 meV more in the first or 8 meV in the second, and that gain is counted. One that runs out of steps may have up to 50 meV left. The size correction (after Kumagai and Oba) uses a static permittivity of 6.6 to 16.1 by axis. Of three sites it is on the one that is lowest at a charge of +2, by 0.19 and 0.22 eV in PBEsol. Its other charges were started only there, and on another site its levels may differ.", "Aligned by the mean electrostatic potential, HSE06's valence-band top lies 0.23 eV below r²SCAN+rVV10's, and its conduction-band bottom 0.12 eV above r²SCAN+rVV10's, whose gap is 0.86 eV with the supercell's settings. Unless it is said below, a deep level stays put while those edges move, so its depth changes by that edge's shift.", "At a charge of 0, its 3 nearest Mo (at first 2.52 Å away) move about 0.05 Å inwards. At a charge of −1, with one unpaired electron and 55% of the atoms' spin on one Mo, its 3 nearest Mo (at first 2.52 Å away) move about 0.05 Å inwards.", "These energies put the crystal 7 meV per atom above its competing phases of other formulas, which is within the functional's error, so it is taken as level with them, which narrows the chemical potentials' range or fixes them.", "Where a closed shell's last filled and first empty orbitals lay close in energy and were at least partly localised, our DFT code relaxed it in r²SCAN+rVV10 both without spin and as a triplet. For the charge of −2, where they lay 0.05 eV apart, the triplet puts an electron into the conduction band, and so isn't counted as a state of the defect; its total energy is 0.10 eV lower than the closed shell's. With the true, wider gap the defect might hold such a triplet, so the spin at −2 is unsure in r²SCAN+rVV10. No state with opposed spins and no net moment was sought.", "A separate search, for the crystal's doping limits, found this defect lower, with a formation energy at the valence-band top of 2.61 eV at a charge of −1, though perhaps on another site. So a stable charge or a level may be missing or wrong here.", "At some charges this defect may have a lower structure than the one that is described here, on this site or another. So the values that this is likeliest to change aren't given, and the others are for the structures that were found.", "The remaining notes are on the crystal's structure and ground state.", "At its size, the gap in r²SCAN+rVV10 is typically 20 to 40% too narrow, by our tests, and can be under half the real one."]}, "run_times": {"this_property": ["Our DFT code, r²SCAN single point, 2 runs (6 atoms): 4 s (98 k-points) and 7 s (432 k-points) on 4 vCPUs (AMD EPYC).", "Our DFT code, r²SCAN single point with band energies, 3 runs (6 atoms, 225 k-points): from 5 s (bands at 12 k-points) to 13 s (bands at 123 k-points) on 4 vCPUs (AMD EPYC), summing to 27 s.", "Our DFT code, HSE06 single point with band energies (6 atoms, 144 k-points, bands at 2 k-points): 42 s on 16 vCPUs (AMD EPYC).", "Our DFT code, HSE06 single point (6 atoms, 144 k-points): 31 s on 16 vCPUs (AMD EPYC).", "Our DFT code, r²SCAN DFPT Γ-point phonons, permittivity and Born charges with their ground state (6 atoms, 225 k-points, 225-point k-mesh for the density and further k-points of its own for the field's response): 28 s on 16 vCPUs (AMD EPYC).", "pydefect, finite-size charge corrections, 12 runs: 2 to 3 s each on 4 vCPUs (AMD EPYC), summing to 28 s.", "Our DFT code, r²SCAN+rVV10 relaxation of a supercell's atoms, to compare its spins, 2 runs (53 atoms, 1 k-point): 96 s (2 steps) and 9.4 min (spin-polarised, 3 steps) on 4 vCPUs (Intel Xeon).", "Its runs, timed or not, include those on the perfect crystal, and any on an element, but not those behind its hull of competing phases."]}}